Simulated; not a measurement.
{"formula": "Bi4Ti3O12", "space_group": "Pc", "property": "Seebeck coefficient against doping and temperature", "of": {"carriers": "electrons"}, "method": {"name": "Boltzmann equation at a constant relaxation time, on r²SCAN's bands with spin–orbit coupling", "program": "The DFT code and BoltzTraP2 26.3.1", "known_error": "In our only tests with gaps over 1 eV in r²SCAN, on three oxides and TiCoSb, whose gaps reach 2.2 eV, it fell short of all 14 measured coefficients, typically by a third. Our checks add no k-points between the lines that a note describes, so a value can occasionally be off by several times what they show, above all where many bands cross near an edge, as in a supercell."}, "notes": ["Each mass is that of one parabolic band with as many electrons and the same conductivity or Seebeck coefficient.", "While one sign of carrier conducts, the coefficient depends on how the relaxation time changes with energy, and not on its length. The second set of values has scattering in proportion to the density of states, which in doped crystals missed measurements by more, nearly always falling short, and sometimes had the wrong sign.", "Doping only moves the Fermi level in the static crystal's bands, which is crude at 10²¹ per cm³. Phonon drag and polarons are left out, and whether the crystal can be so doped or so heated isn't calculated.", "The remaining notes are on the crystal's structure and ground state.", "With spin–orbit coupling a gap in r²SCAN is usually too narrow, so it needn't be nearer the real one than the gap without."], "caution": "Some of these results are doubtful; see the notes after them.", "values": {"net_doping_per_cm3": [1e+18, 1e+19, 1e+20, 1e+21], "seebeck_coefficient_microvolt_per_K": {"300 K": [-516, -318, -128, -43], "600 K": [-602, -405, -215, -80], "900 K": [-665, -467, -274, -112]}, "seebeck_coefficient_with_scattering_by_density_of_states_microvolt_per_K": {"300 K": [-496, -298, -99, -5], "600 K": [-548, -350, -152, -9], "900 K": [-593, -395, -198, -29]}, "seebeck_coefficient_by_axis_microvolt_per_K": {"best conducting": {"300 K": [-524, -325, -130, -47], "600 K": [-601, -403, -211, -88], "900 K": [-658, -460, -266, -122]}, "second": {"300 K": [-514, -316, -128, -39], "600 K": [-606, -409, -221, -72], "900 K": [-673, -475, -282, -101]}, "third": {"300 K": [-436, -240, -77, -23], "600 K": [-546, -350, -178, -94], "900 K": [-642, -445, -262, -143]}}, "conductivity_over_relaxation_time_1e18_per_ohm_m_s": {"300 K": [0.02, 0.2, 2.0, 15], "600 K": [0.019, 0.19, 1.8, 14], "900 K": [0.016, 0.16, 1.5, 11]}, "conductivity_over_relaxation_time_by_axis_1e18_per_ohm_m_s": {"best conducting": {"300 K": [0.03, 0.31, 3.2, 23], "600 K": [0.029, 0.29, 2.9, 21], "900 K": [0.024, 0.24, 2.3, 17]}, "second": {"300 K": [0.028, 0.28, 2.8, 22], "600 K": [0.026, 0.26, 2.6, 20], "900 K": [0.023, 0.23, 2.2, 16]}, "third": {"300 K": [0.002, 0.018, 0.1, 0.52], "600 K": [0.0011, 0.01, 0.083, 0.5], "900 K": [0.00073, 0.0072, 0.066, 0.46]}}, "fermi_level_above_the_conduction_band_bottom_eV": {"300 K": [-0.1, -0.03, 0.05, 0.25], "600 K": [-0.24, -0.12, 0.02, 0.23], "900 K": [-0.42, -0.24, -0.05, 0.19]}, "conductivity_mass_in_electron_masses": {"300 K": [1.4, 1.4, 1.4, 1.8], "600 K": [1.5, 1.5, 1.5, 2.1], "900 K": [1.8, 1.8, 1.9, 2.5]}, "seebeck_mass_in_electron_masses": {"300 K": [1.2, 1.2, 1.1, 1.4], "600 K": [1.2, 1.2, 1.2, 1.4], "900 K": [1.3, 1.3, 1.3, 1.4]}, "highest_power_factor_over_relaxation_time_1e10_W_per_m_K2_s": {"300 K": 3.5, "600 K": 10, "900 K": 16}, "doping_at_that_power_factor_per_cm3": {"300 K": 5e+20, "600 K": 4e+20, "900 K": 5e+20}, "seebeck_coefficient_at_that_power_factor_microvolt_per_K": {"300 K": -62, "600 K": -124, "900 K": -158}, "with_a_coefficient_of_at_least_100_microvolt_per_K": {"highest_power_factor_over_relaxation_time_1e10_W_per_m_K2_s": {"300 K": 3.4}, "doping_at_that_power_factor_per_cm3": {"300 K": 7e+19}, "seebeck_coefficient_at_that_power_factor_microvolt_per_K": {"300 K": -158}}, "gap_of_these_bands_eV": 2.63}, "structure": {"cell": {"a": 16.789, "b": 5.41, "c": 5.464, "beta": 99.33}, "sites": [["Bi", "2a", 0, 0.227, 0], ["Bi", "2a", 0.154, 0.2712, 0.5815], ["Bi", "2a", 0.4459, 0.2464, 0.7437], ["Bi", "2a", 0.7114, 0.25, 0.8803], ["Ti", "2a", 0.3225, 0.2508, 0.2317], ["Ti", "2a", 0.5814, 0.2524, 0.3573], ["Ti", "2a", 0.8346, 0.252, 0.49], ["O", "2a", 0.0782, 0.4896, 0.8176], ["O", "2a", 0.0784, 0.01, 0.3177], ["O", "2a", 0.2183, 0.3041, 0.1861], ["O", "2a", 0.3347, 0.0352, 0.5378], ["O", "2a", 0.3584, 0.4838, 1.0006], ["O", "2a", 0.4656, 0.1856, 0.348], ["O", "2a", 0.5661, 0.4633, 0.6677], ["O", "2a", 0.6004, 0.0267, 0.1244], ["O", "2a", 0.6983, 0.3229, 0.4671], ["O", "2a", 0.8001, 0.0282, 0.2177], ["O", "2a", 0.8276, 0.4515, 0.8026], ["O", "2a", 0.9397, 0.191, 0.5527]], "relaxed_in": "r²SCAN", "starting_structure": "a calculated one from the Materials Project"}, "ground_state": {"method": "r²SCAN", "program": "dft", "energy_above_hull_meV_per_atom": 0, "magnetic_order": "none"}, "notes_on_the_results": {"notes": ["The bands have a gap of 2.63 eV, against a gap of 2.78 eV without spin–orbit coupling.", "The sums count the calculated bands' states within 1.2 eV of the band edges, with BoltzTraP2's limit on the Fermi function's argument (fd._FD_XMAX) set to 60. For the second set, our script finds the mean squared velocity at each energy in bins of 0.005 meV, on up to eight randomly shifted k-meshes.", "BoltzTraP2 interpolated the bands from 1,291 k-points that symmetry leaves distinct, and misses further points near the edges by about 1 meV. The crystal's lattice planes lie up to 16.6 Å apart, so each k-point near a band edge was put on a line of 16 across the zone, at right angles to those planes. As a check, the sums were repeated with lines of half as many, and with a Fourier series that is smoother from one line to the next, each time with other random shifts. That changes the given tables of Seebeck coefficients and conductivities by 4% or less, with a coefficient's size taken as at least 86 μV/K and at most 500.", "The values without an axis are for grains of all orientations side by side. In so low a symmetry the axes are the conductivity's principal ones, which are found anew at each doping and temperature. It can conduct under 5% as well along the third as it does at best, so the coefficient there is of little use.", "The highest power factor is sought among the dopings of 10¹⁷ to 10²¹ per cm³ that give the coefficient the carriers' own sign, and leave the Fermi level within 0.5 eV of the gap. At 300 K its coefficient is under 100 μV/K in size, so the carriers' own conduction of heat would leave a poor thermoelectric.", "The remaining notes are on the crystal's structure and ground state.", "The ground state's band edges weren't searched for again with spin–orbit coupling, so its gap with that may be too wide.", "Without spin–orbit coupling, a wide gap in r²SCAN of an oxide of Bi is typically within about 10% of the measured edge of absorption."]}, "run_times": {"this_property": ["r²SCAN+SOC single point with band energies, 14 runs (38 atoms, 24 k-points): from 71 s (bands at 17 k-points) to 32 min (bands at 116 k-points) on 16 vCPUs, summing to 2.1 h.", "BoltzTraP2, band interpolation and Boltzmann transport, 3 runs (38 atoms, 58 bands): from 66 s (655 irreducible k-points) to 2.6 min (1,291 irreducible k-points) on 4 vCPUs (AMD EPYC), summing to 5.8 min.", "Together these used 35 vCPU-hours."]}}